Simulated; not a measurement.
{"what": "The passage of one Na atom through graphene with a six-atom hole (one ring) whose 6 rim atoms each carry one F.", "series": ["Metals through graphene with a six-atom hole (one ring) whose 6 rim atoms each carry one F (the metal changes)", "Na through openings in graphene (the opening changes)"], "method": "Plane-wave PAW DFT in our DFT code, with a smooth cutoff about 570 eV, Gaussian smearing of 0.05 eV, a dipole correction and a search for lower electronic states at each minimum and top. Structures, and every value that names no other method, are from r²SCAN+rVV10 on a shifted 2×2 k-mesh, at its own lattice constant. The values of HSE06+rVV10, rev-vdW-DF2, RPBE are single points at those structures, and not their own minima or saddles. HSE06's rVV10 has our DFT code's own fitted damping. RPBE has no dispersion. Each value under energies includes the change that r²SCAN+rVV10 gave on a shifted 4×4 k-mesh. The periodic cell is neutral, with one guest, and the sheet free-standing, with no substrate, metal film or field. Energies are static, with no zero-point or thermal terms, and with collinear spin and no spin–orbit coupling.", "search": "The learned potential PET-MAD-S 1.6 proposed the structures: it dropped the atom on up to ten spots of each face (or of one, where they're alike) and put it at 16 random places in the sheet, all within 2.3 Å of the defect's middle, and relaxed 3 ways through, of which 1 had its minima relaxed in DFT. The minima and tops given here were then relaxed in r²SCAN+rVV10, with every atom free and the cell fixed, the tops by a climbing elastic band. The atom was also dropped into the widest channel in r²SCAN+rVV10 itself. The path is the lowest over all those hops, which may be joined through copies by symmetry. Hops that looked far lower than the highest weren't climbed. No path was tried on which the atom stays behind in place of one of the sheet's, so a lower route may exist.", "lab_check": "The barriers are unchecked, as we found no measured one for a metal's passage through a known opening. Against related measurements, mostly on supported sheets or bulk crystals, r²SCAN+rVV10 missed two of our marks. Taking a top under the free atom's energy plus 0.3 eV as passable, it gave 4 of 5 reported outcomes (3 of them inferred with DFT's help), but not the only one that was blocked, Au at bilayer silica. For K on graphene it gave a binding 46% (0.46 eV) stronger, and a height just over 7% lower, than those on graphite, against marks of 25% and 7%. It met our marks on 6 bond lengths in graphene's holes (1.2% off on average; 4 are EXAFS fits of N-doped carbon powders) and on adatoms' sites and magnetism (5 of 6 right, but not Co's site).", "known_errors": "The search can miss a lower path or minimum. A second one, with other random starts and twice the effort, moved 5 of 58 random cases' barriers by over 0.1 eV: one down by 0.4 eV (53%), and four up by 8 to 14%. Another learned potential led DFT to a barrier over 0.1 eV lower in 2 of 27 (by 4 to 5%), and to such a deeper minimum in 1 of 28 (by 7% of its binding). Cells about twice as large moved 10 barriers by 0.05 eV on average (1.5% of their mean, but 45% of the smallest), and their binding energies by up to 7%, though the cases that depend most on the k-mesh weren't among them. In 4 cases VASP, on the same structures, differed by up to 0.02 eV in the barrier (at most 8%) and up to 0.13 eV in the binding energy (29% of that one).", "definitions": "A minimum counts if the guest has pulled none of the sheet's atoms from its place and lies within 3.1 Å of the defect's axis, or else only where no other was found. A landing is the lowest such one that an atom dropped from that side relaxed into, which can lie within the sheet, or at which the proposed paths stopped at over 0.5 Å from the middle on that side, if the way from there has the same top. A barrier is the path's top over that landing, so it leaves out the energy to get away again afterwards. The binding energy is the free atom's and the empty sheet's, less that of the deepest minimum that counts, which needn't lie on the path. A height is over the sheet's middle plane, as that lies about the atom. The solid metal is bcc Na.", "empty_sheet": {"cell": "C66F6", "unstrained_lattice_constant_A": 2.455, "faces_are_alike": true, "widest_straight_channel_radius_to_the_nuclei_A": 1.74, "buckling_A": 0.48, "cell_moment_muB": {"r²SCAN+rVV10": 0.0, "HSE06+rVV10": 0.0, "rev-vdW-DF2": 0.0, "RPBE": 0.0}, "work_function_of_the_upper_face_eV": 4.32, "about": "This is the lowest form that was found from starts near the plain cut. One whose atoms have hopped to other sites could be lower.", "largest_move_as_the_opening_relaxed_A": 0.26}, "free_atom_moment_muB": {"r²SCAN+rVV10": 1.0, "HSE06+rVV10": 1.0, "rev-vdW-DF2": 1.0, "RPBE": 1.0}, "outcome": "In r²SCAN+rVV10 the opening holds the atom 0.8 eV more tightly than the perfect sheet does, so getting away costs more than passing.", "energies": {"barrier_from_above_eV": {"r²SCAN+rVV10": 0.25, "HSE06+rVV10": 0.23, "rev-vdW-DF2": 0.3, "RPBE": 0.38}, "binding_energy_eV": {"r²SCAN+rVV10": 1.72, "HSE06+rVV10": 1.46, "rev-vdW-DF2": 1.46, "RPBE": 1.04}, "top_over_the_free_atom_eV": {"r²SCAN+rVV10": -1.46, "HSE06+rVV10": -1.24, "rev-vdW-DF2": -1.16, "RPBE": -0.66}, "deepest_minimum_over_the_solid_metal_eV": {"r²SCAN+rVV10": -0.58}, "top_over_the_solid_metal_eV": {"r²SCAN+rVV10": -0.33}, "deepest_minimum_over_an_adatom_on_the_perfect_sheet_eV": {"r²SCAN+rVV10": -0.79, "HSE06+rVV10": -0.67, "rev-vdW-DF2": -0.75, "RPBE": -0.6}, "top_over_an_adatom_on_the_perfect_sheet_eV": {"r²SCAN+rVV10": -0.54, "HSE06+rVV10": -0.44, "rev-vdW-DF2": -0.45, "RPBE": -0.22}}, "agreement": {"barrier_from_above": "The 4 functionals span 0.15 eV (60% of r²SCAN+rVV10's value), and agree on the sign.", "binding_energy": "The 4 functionals span 0.68 eV (40% of r²SCAN+rVV10's value), and agree on the sign.", "top_over_the_free_atom": "The 4 functionals span 0.80 eV (55% of r²SCAN+rVV10's value), and agree on the sign."}, "rates": {"about": "log₁₀ of the passages a second of an atom at the upper landing, by Arrhenius's law with an assumed, and not calculated, attempt frequency of 10¹³ per second. It leaves out getting away on the far side, and the atom's leaving by easier ways.", "at_100_C": {"r²SCAN+rVV10": 9.6, "HSE06+rVV10": 9.9, "rev-vdW-DF2": 8.9, "RPBE": 7.9, "spread_in_decades": 2.0}, "at_400_C": {"r²SCAN+rVV10": 11.1, "HSE06+rVV10": 11.3, "rev-vdW-DF2": 10.8, "RPBE": 10.2, "spread_in_decades": 1.1}}, "landing_from_above": {"height_A": 1.0, "nearest_neighbours_A": {"F": [2.06, 2.06, 2.06, 2.27, 2.28, 2.28]}, "guest_hirshfeld_moment_muB": 0.0, "guest_bader_charge_e": 0.92, "largest_move_of_a_sheet_atom_A": 0.67, "cell_moment_muB": {"r²SCAN+rVV10": 0.0, "HSE06+rVV10": 0.0, "rev-vdW-DF2": 0.0, "RPBE": 0.0}, "work_function_of_the_upper_face_eV": 3.24}, "top_of_the_path": {"height_A": 0.0, "nearest_neighbours_A": {"F": [2.04, 2.04, 2.04, 2.04, 2.04, 2.04]}, "guest_hirshfeld_moment_muB": 0.0, "guest_bader_charge_e": 0.9, "largest_move_of_a_sheet_atom_A": 0.15, "cell_moment_muB": {"r²SCAN+rVV10": 0.0, "HSE06+rVV10": 0.0, "rev-vdW-DF2": 0.0, "RPBE": 0.0}, "work_function_of_the_upper_face_eV": 3.61, "energy_of_bending_the_sheet_alone_eV": 0.54}, "path": {"about": "From above to below, in r²SCAN+rVV10, without the finer mesh. Energies count from the landing from above, and the images' include the smearing's entropy.", "steps": [{"minimum_eV": 0.0, "height_A": 1.0, "nearest_neighbours_A": {"F": [2.06, 2.06, 2.06, 2.27, 2.28, 2.28]}}, {"hop": "climbed", "top_eV": 0.25, "images_height_A": [1.0, 0.59, 0.0, -0.26, -1.0], "images_eV": [0.01, 0.12, 0.25, 0.22, 0.01], "images_cell_moment_muB": [0, 0, 0, 0, 0]}, {"minimum_eV": 0.0, "height_A": -1.0, "nearest_neighbours_A": {"F": [2.06, 2.06, 2.06, 2.27, 2.28, 2.28]}}], "crosses_this_far_from_the_axis_A": 0.0}, "structures": {"about": "Cartesian positions in Å, from r²SCAN+rVV10, of the guest and of 24 of the sheet's atoms about its way.", "cell": [[14.728, 0.0, 0.0], [-7.364, 12.755, 0.0], [0.0, 0.0, 14.0]], "empty": ["C -1.23 3.56 0.01", "C 0.00 2.94 0.24", "C 2.47 -2.84 0.01", "C 2.54 -1.47 0.24", "C 2.54 1.47 -0.24", "C 3.69 0.72 -0.01", "C 1.23 3.56 0.01", "C 2.47 2.84 -0.01", "C 3.69 -0.72 0.01", "C -3.69 0.72 -0.01", "C -2.47 -2.84 0.01", "C -1.23 -3.56 -0.01", "C -3.69 -0.72 0.01", "C -2.54 -1.47 0.24", "C -2.54 1.47 -0.24", "C -2.47 2.84 -0.01", "C 0.00 -2.94 -0.24", "C 1.23 -3.56 -0.01", "F -1.50 -0.87 0.82", "F -1.50 0.87 -0.82", "F 0.00 1.74 0.82", "F 1.50 0.87 -0.82", "F 1.50 -0.87 0.82", "F 0.00 -1.74 -0.82"], "landing_from_above": ["Na 0.00 0.00 1.42", "C -1.23 3.59 0.10", "C 0.00 3.07 0.47", "C 2.50 -2.86 0.12", "C 2.66 -1.54 0.48", "C 2.53 1.46 0.09", "C 3.70 0.71 0.15", "C 1.23 3.60 0.12", "C 2.46 2.85 0.14", "C 3.73 -0.73 0.13", "C -3.70 0.71 0.12", "C -2.50 -2.87 0.12", "C -1.24 -3.56 0.14", "C -3.73 -0.73 0.11", "C -2.66 -1.53 0.47", "C -2.53 1.46 0.06", "C -2.46 2.85 0.12", "C 0.00 -2.92 0.08", "C 1.24 -3.56 0.14", "F -1.79 -1.03 1.40", "F -1.38 0.80 -0.22", "F -0.01 2.07 1.40", "F 1.38 0.80 -0.20", "F 1.78 -1.03 1.40", "F 0.00 -1.59 -0.21"], "top_of_the_path": ["Na 0.00 0.00 0.00", "C -1.23 3.57 -0.02", "C 0.00 2.99 0.22", "C 2.48 -2.85 0.00", "C 2.59 -1.50 0.24", "C 2.59 1.49 -0.22", "C 3.71 0.72 0.02", "C 1.23 3.57 -0.01", "C 2.48 2.86 0.01", "C 3.71 -0.72 0.00", "C -3.71 0.72 0.00", "C -2.48 -2.86 -0.01", "C -1.23 -3.57 0.01", "C -3.71 -0.72 -0.02", "C -2.59 -1.50 0.23", "C -2.59 1.50 -0.24", "C -2.48 2.85 0.00", "C 0.00 -2.99 -0.23", "C 1.23 -3.57 0.02", "F -1.58 -0.91 0.93", "F -1.57 0.91 -0.93", "F 0.00 1.82 0.93", "F 1.57 0.91 -0.93", "F 1.57 -0.91 0.94", "F 0.00 -1.82 -0.93"]}, "run_times": ["relaxation with r²SCAN+rVV10 in our DFT code (2 atoms): 4 s on 8 vCPUs (AMD EPYC).", "starting structures, relaxed by the learned potential PET-MAD-S 1.6 (72 atoms): 56 s on 4 vCPUs (AMD EPYC).", "r²SCAN+rVV10 relaxations in our DFT code, with searches for lower electronic states, 14 runs (72 to 73 atoms): 156 to 322 s each on 16 vCPUs (AMD EPYC).", "a search for resting places and paths, by the learned potential PET-MAD-S 1.6 (73 atoms): 198 s on 8 vCPUs (Intel Xeon).", "r²SCAN+rVV10 climbing elastic band in our DFT code, with a search for lower electronic states at its top (73 atoms): 355 s on 16 vCPUs (AMD EPYC).", "single points in our DFT code, with searches for lower electronic states, by r²SCAN+rVV10, rev-vdW-DF2, RPBE, 4 runs (1 to 73 atoms): 69 to 412 s each on 16 vCPUs (AMD EPYC).", "HSE06+rVV10 single point in our DFT code, started from r²SCAN+rVV10's, with searches for lower electronic states, 3 runs (1 to 73 atoms): 11 to 49 s each on one H200.", "single points in our DFT code, with searches for lower electronic states, by r²SCAN+rVV10 (72 atoms): 181 s on 16 vCPUs (AMD EPYC).", "HSE06+rVV10 single point in our DFT code, started from r²SCAN+rVV10's, with searches for lower electronic states (72 atoms): 44 s on one H100.", "r²SCAN+rVV10 relaxation of the solid metal in our DFT code (1 atoms): 19 s on 8 vCPUs (AMD EPYC)."]}